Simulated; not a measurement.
{"formula": "Ca2Al2Sn2O9", "space_group": "Pbcn", "property": "doping limits", "method": {"name": "r²SCAN supercells of the charged native defects, at one k-point, corrected for their size, and set against HSE06's band edges", "program": "VASP 6.6.1, with our DFT code for the band edges and the permittivity, and pydefect 0.10.1 for the correction", "known_error": "Where two crystals' limits differed by 0.75 eV or more, the one with the lower value had reached the higher measured carrier density in 26 of 26 p-type pairs, mostly against three oxides, and 36 of 47 n-type ones, and in wide gaps the limits can be too hopeful by 0.7 eV or more."}, "notes": ["A limit is the Fermi level at which the first of these native defects costs nothing, and says nothing of whether a dopant dissolves or is shallow.", "The remaining notes are on the crystal's structure and ground state.", "The gap in r²SCAN is typically 20 to 30% too narrow, by our tests."], "caution": "Some of these results are doubtful; see the notes after them.", "structure": {"cell": {"a": 8.995, "b": 5.5, "c": 14.914}, "sites": [["Ca", "8d", 0.0669, 0.1376, 0.1459], ["Al", "8d", 0.1568, 0.3093, 0.5286], ["Sn", "8d", 0.1554, 0.3661, 0.834], ["O", "4c", 0, 0.4732, 0.25], ["O", "8d", 0.0146, 0.2279, 0.9259], ["O", "8d", 0.1618, 0.3089, 0.4095], ["O", "8d", 0.1674, 0.0353, 0.7723], ["O", "8d", 0.2271, 0.4199, 0.0717]], "relaxed_in": "r²SCAN", "starting_structure": "a measured one from the Crystallography Open Database"}, "values": {"host_band_gap_eV": 4.84, "p_type_limit_above_valence_band_eV": 1.12, "n_type_limit_below_conduction_band_eV": 0.14, "growth_for_these_limits": "the best for each doping"}, "ground_state": {"method": "r²SCAN", "program": "our DFT code", "energy_above_hull_meV_per_atom": 0, "magnetic_order": "none"}, "notes_on_the_results": {"notes": ["The limits are from vacancies of Ca, Al, Sn and O; interstitial Ca, Al, Sn and O; the antisites O on Ca, O on Al, O on Sn, Ca on O, Al on O, Al on Ca, Sn on O, Sn on Ca, Sn on Al, Ca on Al, Ca on Sn and Al on Sn. Of the sites of O, only three were calculated. Net charges are in brackets, with any spin. With its electrons paired, each is taken at its usual charges, or, if it has none, at growing charges of both signs, up to one that is too great for it, and beyond 4 only as far as its ions' full charges lead. Unpaired electrons are tried where one of those states has a level for them. A listed state needn't be the defect's stable one anywhere in the gap, and at a high charge may include carriers that the host traps beside it. The supercell has 120 atoms, and its images lie 10.5 Å apart. There, at one mean-value k-point, away from Γ, VASP relaxed 164 defect structures with PBEsol, and then, with r²SCAN, each defect's best at each charge that it held. A relaxation stops, often at its first step in the second functional, once it is predicted to gain under 4 meV more in the first or 8 meV in the second, and that gain is counted. One that runs out of steps may have up to 50 meV left. The size correction (after Kumagai and Oba) uses a static permittivity of 9.0 to 9.9 by axis.", "Aligned by the mean electrostatic potential, HSE06's valence-band top lies 0.83 eV below r²SCAN's, and its conduction-band bottom 0.21 eV above r²SCAN's, whose gap is 3.79 eV with the supercell's settings. These values leave out spin–orbit coupling, which hardly changes the ground state's gap. The chemical potentials are bounded by the crystal's competing phases, calculated in our DFT code with r²SCAN at 0 K, and by O₂ at 1000 K and 1 bar, with free energies from CODATA and the NIST-JANAF tables. Any lower form of its own formula is ignored.", "p-type limit: 1.12 eV, counted from the valence-band top into the gap. With the Fermi level there, the O vacancy (2+) costs nothing. This is in the growth that favours p-type doping most, with chemical potentials, counted from the elements at 0 K, of −5.47 eV for Ca, −6.71 eV for Al, −3.78 eV for Sn and −1.10 eV for O, in equilibrium with O₂ gas at 1000 K and 1 bar, solid CaAl₂O₄ from the Materials Project and solid Ca₂SnO₄ from the Materials Project.", "In that growth, with the Fermi level at the valence-band top, the formation energies, in the order in which the donors would pin it, are −2.25 eV for the O vacancy (2+), −2.23 eV for Sn on Ca (2+), −2.62 eV for interstitial Al (3+), −2.62 eV for Ca on O (4+), −3.17 eV for Al on O (5+), −0.63 eV for Sn on Al (+), −2.26 eV for interstitial Sn (4+), −0.66 eV for interstitial Ca (2+), −0.99 eV for Sn on O (4+), −0.92 eV for Sn on O (5+, spin 1/2), −0.61 eV for Sn on O (6+), −0.16 eV for Ca on O (3+, spin 1/2), 0.10 eV for Al on O (4+, spin 1/2), 0.81 eV for interstitial Sn (3+, spin 1/2), 0.46 eV for Al on Ca (+), 1.95 eV for Al on O (3+), 2.20 eV for Sn on O (3+, spin 1/2), 1.62 eV for interstitial Al (2+, spin 1/2), 0.89 eV for Sn on Ca (+, spin 1/2), 0.96 eV for the O vacancy (+, spin 1/2), 2.81 eV for interstitial Sn (2+), 3.21 eV for Ca on O (2+), 4.76 eV for Sn on O (2+), 5.14 eV for Al on O (2+, spin 1/2), 3.18 eV for interstitial Ca (+, spin 1/2), 5.77 eV for O on Ca (+, spin 1/2), 5.81 eV for O on Al (+), 6.31 eV for Ca on O (+, spin 1/2), 6.71 eV for O on Sn (+, spin 1/2), 8.35 eV for Al on O (+) and 8.42 eV for Sn on O (+, spin 1/2). Where a defect costs more at a greater charge, by these energies it never takes that charge with the Fermi level in the gap. Around the O vacancy (2+), one Al atom nearby moves 1.1 Å away from the site, and then has 4 O at 1.73 to 1.88 Å.", "n-type limit: 0.14 eV, counted from the conduction-band bottom into the gap. With the Fermi level there, Al on Sn (−) costs nothing. This is in the growth that favours n-type doping most, with chemical potentials, counted from the elements at 0 K, of −4.09 eV for Ca, −4.20 eV for Al, 0.00 eV for Sn and −2.80 eV for O, in equilibrium with elemental Sn, solid CaSnO₃ from the Materials Project and solid SnO₂ from the Materials Project.", "In that growth, with the Fermi level at the conduction-band bottom, the formation energies, in the order in which the acceptors would pin it, are −0.14 eV for Al on Sn (−), −0.13 eV for Ca on Sn (2−), 0.03 eV for the Ca vacancy (2−), 1.36 eV for interstitial O (2−), 2.78 eV for the Sn vacancy (4−), 2.16 eV for the Al vacancy (3−), 5.75 eV for O on Al (5−), 4.39 eV for the Sn vacancy (3−, spin 1/2), 5.91 eV for O on Al (4−, spin 1/2), 7.05 eV for O on Sn (4−), 1.80 eV for Ca on Al (−), 5.54 eV for O on Al (3−), 3.79 eV for the Al vacancy (2−, spin 1/2), 2.08 eV for Sn on Al (−), 4.52 eV for O on Ca (2−), 7.46 eV for O on Sn (3−, spin 1/2), 10.52 eV for Sn on O (4−), 2.66 eV for interstitial O (−, spin 1/2), 2.90 eV for Ca on Sn (−, spin 1/2), 6.56 eV for Sn on O (2−), 3.29 eV for the Ca vacancy (−, spin 1/2), 6.82 eV for O on Al (2−, spin 1/2), 12.55 eV for Al on O (3−), 8.93 eV for O on Sn (2−), 6.39 eV for Sn on O (−, spin 1/2), 6.91 eV for O on Ca (−, spin 1/2), 8.48 eV for O on Al (−), 9.06 eV for Al on O (−) and 11.05 eV for O on Sn (−, spin 1/2). Where a defect costs more at a greater charge, by these energies it never takes that charge with the Fermi level in the gap. Al on Sn (−) has 6 O at 1.87 to 2.20 Å, where Sn had 6 O at 2.02 to 2.21 Å.", "HSE06 often falls short in a gap this wide. DD-RSH-CAM, a hybrid whose exact exchange follows the crystal's screening in r²SCAN, puts the band edges 6.7 eV apart, by our DFT code and without spin–orbit coupling. In oxides that is often 0.5 eV or more too wide. With its edges in place of HSE06's, the same defects would give a p-type limit of 2.47 eV and an n-type limit of 0.61 eV. In our tests on four oxides and nitrides, published n-type limits lay within about 0.2 eV of DD-RSH-CAM's, and three p-type ones between the two hybrids'.", "O on Ca (2+), O on Al (3+), O on Al (2+) and O on Sn (2+) are left out, since each doesn't hold that charge here, and takes electrons from the valence band or from distant atoms. O on Ca (4−), O on Ca (3−), O on Sn (6−), O on Sn (5−), Ca on O (2−), Ca on O (−), Al on O (2−) and Sn on O (3−) are left out, since each doesn't hold that charge here, and gives electrons to the conduction band or to distant atoms. Whether a defect holds a charge was tested only in PBEsol or r²SCAN, so a state that is left out might be held with the Fermi level between r²SCAN's band edge and HSE06's. The n-type limit lies beyond r²SCAN's own band edge, so such a state could pin the Fermi level sooner. One of the runs for O on Ca (4−) gave no usable energy, so a cheaper form may have been missed. A hole or an electron in a wide orbital that is made of a band's own states is taken to move with that band's edge from r²SCAN to HSE06. The formation energies above include that change, which is 0.21 eV for interstitial Al (2+, spin 1/2)."]}, "run_times": {"this_property": ["Our DFT code, HSE06 single point with band energies (60 atoms, 8 k-points, bands at 1 k-point): 2.9 min on 32 vCPUs (Intel Xeon).", "Our DFT code, r²SCAN single point with band energies (60 atoms, 30 k-points, bands at 4 k-points): 17 s on 16 vCPUs (Intel Xeon).", "Our DFT code, r²SCAN DFPT Γ-point phonons, permittivity and Born charges with their ground state (60 atoms, 12 k-points, further k-points of its own for the field's response): 10 s on one H100 GPU.", "pydefect, finite-size charge corrections, 224 runs: 2 to 4 s each on 4 vCPUs, summing to 9.9 min.", "Our DFT code, r²SCAN DFPT permittivity and Born charges with their ground state (60 atoms, 12 k-points, further k-points of its own for the field's response): 5.0 min on 4 vCPUs (Intel Xeon Platinum 8488C).", "Our DFT code, RPA@r²SCAN dielectric matrix at one q-point with its ground state (60 atoms, 2 k-points, 3,078 empty bands, 100 eV screening cutoff): 4.1 min on 16 vCPUs (AMD EPYC).", "Our DFT code, DD-RSH-CAM single point (60 atoms, 8 k-points): 93 s on 32 vCPUs (AMD EPYC).", "Our DFT code, DD-RSH-CAM's screened stand-in single point with band energies (60 atoms, 8 k-points, bands at 1 k-point): 4.8 min on 32 vCPUs (Intel Xeon).", "Its runs, timed or not, include those on the perfect crystal, and any on an element, but not those behind its hull of competing phases."]}}